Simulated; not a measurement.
{"formula": "Ca5Pt4Au", "space_group": "P4/mmm", "property": "Bader charges", "method": {"name": "r²SCAN, with Bader's analysis of the density", "program": "our DFT code", "known_error": "In our tests on over 100 crystals, our DFT code's and VASP's mean charges of an element differed by 0.01 e in the median, and by about 0.3 e at most, in perchlorates, where our DFT code's match a calculation with all the electrons."}, "notes": ["Sites are numbered by element in the order of the structure's list, and are given only where an element's atoms differ by 0.05 e or more.", "A Bader charge is not an oxidation state: in a salt it's usually smaller, and in an alloy it also counts how the atoms share the space.", "Our own script averages the atoms' charges, and gives any maximum of the density on a bond between two like atoms of a non-metal or metalloid to those atoms.", "Electrons between the atoms, as in an electride, count as an atom's unless the density has a maximum there.", "The values leave out spin–orbit coupling."], "structure": {"cell": {"a": 3.497, "c": 17.476}, "sites": [["Ca", "1a", 0, 0, 0], ["Ca", "2g", 0, 0, 0.1946], ["Ca", "2g", 0, 0, 0.3897], ["Pt", "2h", 0.5, 0.5, 0.0979], ["Pt", "2h", 0.5, 0.5, 0.2944], ["Au", "1d", 0.5, 0.5, 0.5]], "relaxed_in": "r²SCAN", "starting_structure": "a calculated one from the Alexandria database"}, "values": {"mean_charges_e": {"Ca": 1.37, "Pt": -1.43, "Au": -1.15}, "charges_of_unlike_sites_e": {"Pt1": -1.4, "Pt2": -1.46}, "mean_basin_volumes_Å3": {"Ca": 12.7, "Pt": 29.6, "Au": 31.5}}, "ground_state": {"method": "r²SCAN", "program": "our DFT code", "energy_above_hull_meV_per_atom": 34, "magnetic_order": "none"}, "run_times": {"this_property": ["Our DFT code, r²SCAN single point with Bader charges (10 atoms, 392 k-points): 26 s on 4 vCPUs (AMD EPYC)."]}}